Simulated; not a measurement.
{"material": "amorphous SiO₂/largely crystalline HfO₂ with an oxide layer of 75% Ce and 25% Eu", "family": "dipole layers between amorphous silica and largely crystalline hafnia", "design": {"dopant": "Eu", "codopant": "Ce", "share": 75}, "added_cations_1e14_per_cm2": {"Ce": 5.44, "Eu": 1.81}, "method": "Learned potentials made this structure. NEP89 quenched the two films, and PET-MAD relaxed them, and then, with every mass set to 25 u, melted the middle of the stack at 5000 K, held it at 3200 K for 4.5 ps, cooled it to 1400 K in 9 ps and then to 100 K, and relaxed it. r²SCAN in VASP at 420 eV (PAW, Γ point, dipole correction) then relaxed it for up to 12 steps, towards 0.12 eV/Å. Atoms tagged 0 stayed where the potentials put them, and those tagged 2 moved as one body. A threshold shift is the vacuum step of a blank, which is the same stack with a layer of HfO₂, less this stack's. The learned potential is poor for open 4f shells, so it melted Y in place of Eu, and only the DFT relaxation tells the two apart. There Eu is trivalent, with its 4f electrons held in the core, so their levels are left out of the gap. Our DFT code has no PAW file of Eu, Gd or Yb with 4f in the core, so VASP calculated these cells. The undoped ones are our DFT code's.", "check_against_measurements": "This method missed its check: for six elements, differences between mean shifts were 0.32 V off, where 0.25 was allowed and predicting no change gives 0.44. That supports a large change's direction, and not its size. The other quantities are unchecked. No measured shift was compared for Ce. No measured shift was compared for Eu.", "limits": "There is no silicon channel, gate metal or fixed charge, and the layer was put at the interface by hand. The potentials have no explicit long-range electrostatics. PET-MAD's energies favour large dipoles more than r²SCAN's do, so it probably exaggerates differences between layers. The slab's free faces can set its gap. The melt's height is fixed by an assumed volume for each oxide, which the added thickness mostly repeats.", "note": "This is one small glass. Its step scatters from glass to glass by 0.6 to 1.2 V, depending on the layer, so only the mean of many is a prediction. A state's shares are of its weight inside VASP's PAW spheres, and another division would give other shares.", "zero_of_the_shifts": "The blank only adds HfO₂ to HfO₂, which should shift nothing, yet its vacuum step lies 0.26 ± 0.05 V from that of the stack with no layer, for an unknown cause. So the zero of these shifts is unsure by about that much, and those from the blank were mostly more negative than the measured ones.", "threshold_shift_of_all_cells_V": {"mean": -0.483, "standard_error": 0.062, "cells": 123, "mean_from_the_stack_with_no_layer": -0.203}, "r2SCAN": {"vacuum_step_hafnia_less_silica_eV": -1.046, "slab_gap_eV": 1.481, "highest_filled_state_shares": {"Si": 0.0, "O": 0.95, "Hf": 0.05, "Eu": 0.0, "Ce": 0.0}, "lowest_empty_state_shares": {"Si": 0.0, "O": 0.01, "Hf": 0.0, "Eu": 0.0, "Ce": 0.99}, "threshold_shift_V": -1.046, "largest_force_left_eV_per_angstrom": 0.345, "dopants": {"Ce": {"effective_coordination_number": 4.81, "oxygen_bond_angstrom": 2.212, "share_of_its_oxygens_on_Si": 0.4, "share_of_its_oxygens_on_Hf": 0.52}, "Eu": {"effective_coordination_number": 6.46, "oxygen_bond_angstrom": 2.406, "share_of_its_oxygens_on_Si": 0.42, "share_of_its_oxygens_on_Hf": 0.5}}, "Si_O_Si_bridges": 42, "oxygens_on_one_Si": 12, "O_O_bonds": 0}, "structure_from_the_learned_potentials": {"cell_angstrom": [10.5, 10.5, 29.0], "elements": "Si O Si Si Si O O O O Si O O Si O O O O O Si O O Si O O Si Si O Si O Si O O O O Si O O Si O Si O O O Si Si O Si Si Si O Si O O O Si O O O O O O O O Si O O O O O Si O O O Hf Hf Hf Hf Hf Hf O Hf O Hf O O O O O Hf Hf O O O O Hf O O O Hf O O O O O Hf O O O O Hf Hf Hf Hf O O O O O O O O Hf O Hf O O O Hf O O O O Hf O O O O Hf O Hf O O Hf O O O O O O O Eu Ce O O Eu O O O O O O Ce Ce Ce Ce Ce O", "tags": "11110110001110111110001100100110001001000111100100111100011001000011011112122121111121212221122221111212121121221211221111211221112211222222122211111111111111111111111", "positions_angstrom": [[9.392, 7.422, 12.006], [9.041, 8.729, 12.861], [4.379, 5.15, 11.875], [2.348, 7.401, 9.45], [8.864, 7.868, 6.304], [10.281, 2.168, 11.915], [1.487, 6.146, 10.046], [5.533, 2.681, 6.641], [7.373, 4.471, 6.001], [2.384, 2.802, 8.857], [4.772, 10.115, 10.485], [9.316, 4.077, 10.274], [4.326, 2.753, 13.633], [10.433, 10.126, 8.532], [6.688, 8.299, 9.951], [8.674, 1.268, 9.7], [7.68, 5.889, 9.444], [3.347, 1.744, 9.676], [7.971, 7.481, 9.383], [9.747, 3.645, 5.352], [7.304, 3.575, 8.445], [9.928, 2.061, 5.732], [7.906, 5.791, 17.779], [0.945, 4.409, 11.854], [4.35, 5.27, 8.761], [6.373, 3.944, 7.152], [2.57, 8.484, 10.622], [0.784, 9.171, 7.52], [3.167, 4.187, 8.642], [1.954, 2.525, 15.414], [0.954, 2.078, 14.24], [6.188, 0.344, 5.622], [8.029, 0.079, 7.468], [1.421, 7.861, 8.205], [0.142, 3.369, 10.917], [2.064, 2.247, 7.393], [4.922, 0.519, 7.975], [7.405, 1.406, 10.723], [10.311, 8.581, 6.383], [8.949, 4.845, 6.134], [3.718, 6.763, 8.84], [9.452, 3.745, 13.933], [8.337, 6.272, 12.449], [8.486, 4.57, 8.983], [4.736, 0.936, 9.513], [1.906, 10.106, 6.837], [2.13, 1.106, 6.26], [10.011, 2.253, 13.529], [5.07, 1.144, 6.475], [5.334, 5.141, 7.492], [6.096, 9.288, 11.096], [7.188, 10.448, 11.425], [6.031, 1.776, 9.934], [5.53, 5.729, 12.856], [7.746, 10.481, 5.862], [3.649, 1.097, 5.676], [9.071, 6.394, 5.629], [4.906, 5.093, 10.316], [4.058, 3.581, 12.252], [9.815, 1.931, 7.361], [0.899, 1.515, 5.262], [1.518, 9.566, 13.479], [9.45, 4.824, 7.691], [9.256, 0.728, 8.3], [8.181, 7.773, 7.789], [7.981, 8.925, 5.422], [4.204, 1.138, 13.581], [7.554, 2.577, 11.796], [8.751, 1.072, 5.145], [1.463, 5.916, 11.637], [9.226, 7.75, 10.39], [1.024, 2.893, 9.674], [3.012, 6.036, 12.169], [7.162, 9.035, 23.426], [3.591, 4.727, 19.679], [8.912, 6.451, 22.327], [5.41, 1.2, 22.324], [2.063, 2.126, 18.248], [5.41, 6.449, 22.328], [3.8, 3.394, 18.107], [7.093, 9.895, 19.717], [3.252, 3.3, 14.778], [8.735, 2.081, 18.432], [7.11, 0.841, 18.298], [1.909, 10.33, 23.796], [8.905, 0.922, 20.207], [0.165, 5.043, 21.848], [1.85, 6.176, 20.202], [0.161, 9.038, 23.427], [1.91, 6.45, 22.332], [0.157, 10.292, 21.843], [1.658, 7.477, 16.277], [1.716, 3.686, 19.54], [3.659, 10.287, 21.84], [0.161, 3.786, 23.429], [7.162, 2.313, 22.037], [1.908, 2.636, 23.852], [5.43, 0.859, 20.262], [5.39, 2.169, 18.703], [6.907, 3.46, 18.136], [8.891, 6.138, 20.258], [8.912, 7.887, 23.854], [3.76, 0.845, 18.305], [5.41, 10.328, 23.797], [7.262, 4.931, 19.601], [0.162, 7.568, 22.037], [9.075, 3.655, 19.602], [0.123, 1.247, 18.273], [8.909, 10.329, 23.801], [3.622, 9.948, 19.757], [8.912, 1.2, 22.326], [3.661, 9.036, 23.425], [0.194, 10.165, 19.681], [1.91, 7.89, 23.855], [5.319, 8.839, 19.883], [9.026, 3.044, 16.646], [7.163, 10.286, 21.841], [3.66, 7.562, 22.039], [5.618, 6.2, 19.808], [0.515, 8.99, 18.004], [5.421, 6.548, 16.325], [5.186, 7.431, 18.173], [0.16, 2.32, 22.034], [8.541, 9.753, 14.444], [9.829, 9.723, 15.905], [7.162, 7.562, 22.038], [8.908, 5.078, 23.798], [1.875, 7.428, 18.403], [6.593, 9.641, 14.908], [5.434, 2.004, 16.512], [5.411, 2.636, 23.851], [3.657, 5.035, 21.845], [0.098, 5.033, 19.768], [7.434, 5.135, 15.01], [7.158, 5.036, 21.843], [3.66, 2.313, 22.037], [5.409, 5.077, 23.801], [3.659, 3.784, 23.428], [8.912, 2.637, 23.854], [1.908, 1.202, 22.323], [2.423, 1.131, 16.173], [5.411, 7.887, 23.852], [7.161, 3.784, 23.426], [1.91, 5.079, 23.808], [3.77, 9.15, 14.811], [3.585, 8.705, 17.938], [5.772, 3.271, 14.181], [6.879, 8.619, 17.939], [0.43, 6.942, 12.337], [5.361, 3.688, 20.092], [5.81, 4.262, 16.208], [3.246, 9.421, 12.536], [8.976, 1.108, 13.935], [8.929, 8.99, 19.54], [6.31, 7.332, 14.48], [3.512, 6.134, 18.274], [8.308, 7.658, 15.469], [1.304, 3.362, 16.631], [1.917, 8.856, 19.982], [0.19, 6.121, 18.063], [1.932, 0.951, 20.114], [8.909, 7.917, 17.519], [1.48, 9.364, 15.714], [7.451, 4.352, 12.929], [4.832, 0.218, 15.756], [9.413, 4.855, 16.057], [5.485, 8.588, 12.409]]}, "structure_after_r2SCAN": {"cell_angstrom": [10.5, 10.5, 29.0], "elements": "Si O Si Si Si O O O O Si O O Si O O O O O Si O O Si O O Si Si O Si O Si O O O O Si O O Si O Si O O O Si Si O Si Si Si O Si O O O Si O O O O O O O O Si O O O O O Si O O O Hf Hf Hf Hf Hf Hf O Hf O Hf O O O O O Hf Hf O O O O Hf O O O Hf O O O O O Hf O O O O Hf Hf Hf Hf O O O O O O O O Hf O Hf O O O Hf O O O O Hf O O O O Hf O Hf O O Hf O O O O O O O Eu Ce O O Eu O O O O O O Ce Ce Ce Ce Ce O", "tags": "11110110001110111110001100100110001001000111100100111100011001000011011112122121111121212221122221111212121121221211221111211221112211222222122211111111111111111111111", "positions_angstrom": [[9.336, 7.388, 11.998], [9.04, 8.729, 12.809], [4.319, 5.117, 11.828], [2.33, 7.367, 9.433], [8.864, 7.868, 6.304], [10.331, 2.11, 11.904], [1.46, 6.114, 10.021], [5.533, 2.681, 6.641], [7.373, 4.471, 6.001], [2.384, 2.802, 8.857], [4.734, 10.068, 10.422], [9.298, 4.038, 10.291], [4.258, 2.65, 13.385], [10.433, 10.126, 8.532], [6.618, 8.221, 9.862], [8.677, 1.261, 9.694], [7.674, 5.852, 9.444], [3.342, 1.74, 9.672], [7.942, 7.441, 9.358], [9.747, 3.645, 5.352], [7.304, 3.575, 8.445], [9.928, 2.061, 5.732], [7.958, 5.885, 17.746], [0.933, 4.372, 11.85], [4.35, 5.27, 8.761], [6.373, 3.944, 7.152], [2.536, 8.447, 10.606], [0.784, 9.171, 7.52], [3.167, 4.187, 8.642], [2.051, 2.436, 15.373], [1.001, 2.111, 14.219], [6.188, 0.344, 5.622], [8.029, 0.079, 7.468], [1.421, 7.861, 8.205], [0.139, 3.326, 10.913], [2.064, 2.247, 7.393], [4.922, 0.519, 7.975], [7.404, 1.318, 10.705], [10.311, 8.581, 6.383], [8.949, 4.845, 6.134], [3.718, 6.763, 8.84], [9.363, 3.649, 13.872], [8.219, 6.303, 12.494], [8.497, 4.546, 8.981], [4.722, 0.926, 9.508], [1.906, 10.106, 6.837], [2.13, 1.106, 6.26], [10.036, 2.189, 13.518], [5.07, 1.144, 6.475], [5.334, 5.141, 7.492], [6.046, 9.212, 11.001], [7.171, 10.335, 11.318], [6.018, 1.756, 9.964], [5.459, 5.589, 12.868], [7.746, 10.481, 5.862], [3.649, 1.097, 5.676], [9.071, 6.394, 5.629], [4.924, 5.099, 10.303], [3.887, 3.548, 12.09], [9.815, 1.931, 7.361], [0.899, 1.515, 5.262], [1.491, 9.45, 13.472], [9.45, 4.824, 7.691], [9.256, 0.728, 8.3], [8.181, 7.773, 7.789], [7.981, 8.925, 5.422], [4.089, 1.055, 13.287], [7.616, 2.424, 11.826], [8.751, 1.072, 5.145], [1.425, 5.882, 11.614], [9.174, 7.713, 10.386], [1.014, 2.888, 9.655], [2.976, 6.029, 12.133], [7.573, 8.816, 23.188], [4.021, 4.54, 19.49], [9.323, 6.232, 22.089], [5.82, 0.98, 22.087], [2.483, 1.924, 18.14], [5.82, 6.229, 22.09], [4.199, 3.218, 17.874], [7.476, 9.752, 19.503], [3.341, 3.228, 14.681], [9.277, 1.742, 18.157], [7.531, 0.733, 18.084], [2.319, 10.11, 23.558], [9.347, 0.753, 19.994], [0.576, 4.823, 21.61], [2.298, 5.962, 19.95], [0.572, 8.818, 23.189], [2.32, 6.23, 22.094], [0.568, 10.072, 21.605], [2.133, 7.386, 16.1], [2.168, 3.474, 19.412], [4.069, 10.067, 21.603], [0.572, 3.566, 23.191], [7.572, 2.093, 21.799], [2.319, 2.416, 23.614], [5.841, 0.682, 19.995], [5.862, 2.007, 18.4], [7.235, 3.475, 17.734], [9.292, 5.847, 20.049], [9.322, 7.667, 23.616], [4.197, 0.653, 18.044], [5.82, 10.108, 23.56], [7.585, 4.727, 19.408], [0.572, 7.348, 21.799], [9.521, 3.544, 18.964], [0.619, 0.93, 18.082], [9.319, 10.109, 23.564], [4.066, 9.748, 19.537], [9.322, 0.98, 22.088], [4.072, 8.816, 23.187], [0.641, 9.898, 19.511], [2.321, 7.67, 23.617], [5.765, 8.645, 19.737], [9.331, 2.479, 16.316], [7.573, 10.066, 21.603], [4.07, 7.342, 21.802], [5.927, 5.98, 19.728], [0.945, 8.74, 17.842], [5.617, 6.562, 16.12], [5.681, 7.248, 18.033], [0.571, 2.1, 21.796], [8.708, 9.634, 14.492], [9.933, 9.639, 16.022], [7.572, 7.343, 21.8], [9.318, 4.858, 23.56], [2.334, 7.208, 18.172], [6.758, 9.553, 14.8], [5.755, 1.888, 16.26], [5.821, 2.416, 23.613], [4.067, 4.815, 21.607], [0.526, 4.846, 19.519], [7.288, 4.888, 14.994], [7.569, 4.817, 21.605], [4.07, 2.093, 21.8], [5.819, 4.858, 23.563], [4.07, 3.565, 23.19], [9.323, 2.417, 23.616], [2.318, 0.982, 22.085], [2.656, 1.033, 16.003], [5.822, 7.667, 23.614], [7.571, 3.564, 23.188], [2.321, 4.859, 23.57], [3.85, 9.142, 14.633], [4.059, 8.475, 17.822], [5.716, 3.11, 13.901], [7.267, 8.545, 17.764], [0.36, 6.873, 12.31], [5.813, 3.459, 19.826], [5.264, 4.234, 15.96], [3.23, 9.406, 12.458], [9.112, 0.958, 13.919], [9.333, 8.838, 19.348], [6.509, 7.27, 14.242], [3.982, 5.865, 18.002], [8.584, 7.516, 15.317], [1.574, 3.202, 16.694], [2.359, 8.644, 19.775], [0.555, 6.012, 17.894], [2.379, 0.725, 19.912], [9.315, 7.769, 17.362], [1.646, 9.284, 15.654], [7.424, 4.232, 12.863], [4.992, 0.164, 15.536], [9.003, 4.449, 16.192], [5.446, 8.498, 12.307]]}, "run_times": ["melt and quench of 2 cells with the learned potential PET-MAD, 64 runs (167 atoms): 2,068 to 5,262 s each on 4 vCPUs (AMD EPYC, Intel Xeon).", "r²SCAN relaxation in VASP, 128 runs (167 atoms): 1,281 to 13,931 s each on 16 vCPUs (AMD EPYC, Intel Xeon).", "HSE06 single point in VASP, 4 runs (167 atoms): 1,666 to 3,541 s each on 16 vCPUs (AMD EPYC, Intel Xeon)."]}